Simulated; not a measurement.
{"formula": "RbTiO(AsO4)", "space_group": "Pna2_1", "property": "relaxed structure and ground state", "method": {"name": "r²SCAN+rVV10", "program": "dft", "in_general": "The crystal is relaxed with density functional theory in a plane-wave PAW code, using r²SCAN+rVV10, with spin. That is r²SCAN, a meta-GGA functional, with the nonlocal rVV10 term for dispersion forces. DFT starts from a learned potential's guess (PET-MAD or PET-OMat) where that lies near the starting structure, and from the starting structure too where the guess goes far. A few collinear magnetic orders are tried wherever a moment survives, and the relaxation keeps the starting symmetry unless such an order lowers it. All this is at 0 K, for perfectly ordered crystals, without zero-point energy, spin–orbit coupling or a Hubbard U."}, "values": {"volume_Å3_per_atom": 14.74, "density_g_per_cm3": 4.06, "formation_energy_eV_per_atom": -2.393, "cohesive_energy_eV_per_atom": 5.27, "band_gap_eV": 3.59, "least_direct_gap_eV": 3.59, "magnetic_order": "none"}, "structure": {"cell": {"a": 13.208, "b": 6.67, "c": 10.711}, "sites": [["Rb", "4a", 0.1103, 0.1911, 0], ["Rb", "4a", 0.117, 0.7821, 0.2457], ["Ti", "4a", 0.1274, 0.505, 0.5669], ["Ti", "4a", 0.2466, 0.7644, 0.8182], ["As", "4a", 0.0009, 0.3296, 0.3129], ["As", "4a", 0.1796, 0.0074, 0.5603], ["O", "4a", 0.0088, 0.5392, 0.6785], ["O", "4a", 0.0119, 0.4929, 0.4299], ["O", "4a", 0.0996, 0.8247, 0.8345], ["O", "4a", 0.1056, 0.1863, 0.2933], ["O", "4a", 0.1059, 0.2065, 0.5928], ["O", "4a", 0.1091, 0.8059, 0.5232], ["O", "4a", 0.2173, 0.5627, 0.6837], ["O", "4a", 0.2177, 0.451, 0.4338], ["O", "4a", 0.2397, 0.5446, 0.9389], ["O", "4a", 0.2427, 0.4631, 0.1824]], "relaxed_in": "r²SCAN+rVV10", "starting_structure": "a measured one from the Crystallography Open Database", "before_relaxation": {"space_group": "Pna2_1", "cell": {"a": 13.26, "b": 6.677, "c": 10.766}, "sites": [["Rb", "4a", 0.1092, 0.1936, 0], ["Rb", "4a", 0.1171, 0.7824, 0.2474], ["Ti", "4a", 0.126, 0.5053, 0.5757], ["Ti", "4a", 0.2487, 0.7699, 0.8263], ["As", "4a", 0.0003, 0.3284, 0.3188], ["As", "4a", 0.1797, 0.005, 0.5642], ["O", "4a", 0.0106, 0.539, 0.686], ["O", "4a", 0.0122, 0.489, 0.4349], ["O", "4a", 0.1, 0.8235, 0.8382], ["O", "4a", 0.1052, 0.1877, 0.2965], ["O", "4a", 0.107, 0.2036, 0.5959], ["O", "4a", 0.1102, 0.8031, 0.5286], ["O", "4a", 0.2176, 0.5566, 0.6853], ["O", "4a", 0.2187, 0.4524, 0.4357], ["O", "4a", 0.2412, 0.5448, 0.9424], ["O", "4a", 0.2429, 0.459, 0.1844]]}}, "measured": ["Measured at 295 K: a = 13.260 Å, b = 6.677 Å and c = 10.766 Å (Nordborg et al., Acta Crystallographica C, 2000; COD 2010745). The relaxed volume is 1.0% smaller. In the measured cell, the relaxed fractional coordinates put every atom within 0.07 Å of its measured place."], "notes_on_the_results": {"notes": ["Relaxed RbTiO(AsO₄): space group Pna2_1, 64 atoms in the primitive cell, 14.74 Å³ per atom, 4.06 g/cm³", "Neighbours: Rb1 has 9 O at 2.76 to 3.19 Å [1 more O at 3.79 Å]. Rb2 has 9 O at 2.75 to 3.37 Å [4 more O at 3.99 to 4.04 Å]. Ti1 and Ti2 have 6 O at 1.77 to 2.12 Å [TiO₆ octahedron, uneven bonds, angles 78 to 102°]. As1 and As2 have 4 O at 1.67 to 1.70 Å [AsO₄ tetrahedron, angles 104 to 114°]. O1, O2, O6 and O9 have 1 As at 1.67 to 1.70 Å, 1 Ti at 1.96 to 2.12 Å (As–O–Ti 126 to 131°) and 2 Rb at 2.76 to 3.31 Å. O3 and O5 have 1 As at 1.68 to 1.70 Å, 1 Ti at 1.99 to 2.03 Å (As–O–Ti 129 to 132°) and 1 Rb at 3.02 to 3.37 Å. O4 and O10 have 1 As at 1.69 Å, 1 Ti at 1.97 to 2.04 Å (As–O–Ti 128 to 130°) and 2 Rb (1 at 2.75 to 2.78 and 1 at 3.14 to 3.19 Å). O7 has 2 Ti at 1.77 and 2.01 Å (142° apart) and 2 Rb at 2.95 and 3.13 Å. O8 has 2 Ti at 1.82 and 1.89 Å (144° apart) and 2 Rb at 2.87 and 3.27 Å. The shortest Rb–As distance is 3.46 Å, Ti–Ti 3.53 Å, Rb–Ti 3.75 Å and Rb–Rb 3.79 Å.", "Formation energy: −2.393 eV per atom, from bcc Rb (space group Im-3m), ω-Ti (space group P6/mmm, lower in r²SCAN+rVV10 than its usual form), grey As (space group R-3m) and O₂ molecules.", "Magnetism: no moments survive from a start with parallel spins.", "Band gap (r²SCAN+rVV10): 3.59 eV, direct, at Γ."]}, "run_times": {"this_calculation": ["The learned potential PET-MAD, first guess at the structure, which DFT may not use (64 atoms): 22 s on 4 vCPUs (AMD EPYC).", "r²SCAN+rVV10 single point, 2 runs (64 atoms): 46 s (54 k-points) and 89 s (12 k-points, spin-polarised) on 16 vCPUs (Intel Xeon).", "r²SCAN+rVV10 relaxation (64 atoms, 12 k-points, 7 steps): 49 s on 16 vCPUs (Intel Xeon).", "r²SCAN+rVV10 single point with band energies, 2 runs (64 atoms, 12 k-points): 36 s (bands at 15 k-points) and 65 s (bands at 39 k-points) on 16 vCPUs (Intel Xeon).", "Together these used 77 vCPU-minutes."]}}